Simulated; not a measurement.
{"formula": "PtCr2O6", "space_group": "Pnnm", "property": "orbital make-up of the electronic states", "method": {"name": "r²SCAN+U (U = 1 eV on Cr), with Löwdin's projections of the states", "program": "our DFT code", "known_error": "In our tests on eleven compounds of Cr to Ni, VASP's U, which acts on other orbitals than our DFT code's, gave the d states 1 to 9 points more of the valence edge, in one made the lowest empty state another band's, and moved the d states' centre up by up to 0.4 eV and the anion's p down by up to 0.6 in the five where those were compared, while another choice of orbitals often changes a share by 10 to 60% of itself."}, "notes": ["Our DFT code projects the states on free atoms' orbitals, made orthogonal by Löwdin's method, and our own script averages over energy, so counts and shares are approximate.", "A shell's centre is the mean energy of the middle 80% of its filled states, over all its element's atoms, and its marks are the means around their 10% and 90% points. Its count includes its share of the bonds, so a formally empty shell has one too.", "What a shell has below the lowest energy that is counted, as in the 2s bands of N, O and F, is left out, so its count can be short.", "Energies are from the Fermi level, and states are counted down to −12 eV. A shell may have gaps between its marks, so its centre is a mean and needn't be a level. Weight in a distant band can pull a mark far out, and the centre too.", "The U lowers the filled states of the shell that it acts on and raises the empty ones, so these figures depend on its size.", "Densities of states are of both spins, and are converged to about 5%, except beside narrow peaks and in dips. Those at the Fermi level are averaged over about 0.1 eV, so beside a steep edge they take in its tail.", "The rest of the states lies in shells that aren't named, such as most elements' outer s, or in no orbital, as between the atoms. Most metals' empty p shells aren't projected on, so their neighbours' counts and shares take in part of that weight.", "These states are calculated without spin–orbit coupling, which would split Pt 5d.", "The remaining notes are on the crystal's structure and ground state.", "r²SCAN+U can choose the wrong magnetic order, or give one to a crystal that really has none."], "caution": "The crystal's structure or ground state is in some doubt; see the notes after the results.", "structure": {"cell": {"a": 4.461, "b": 5.151, "c": 8.176}, "sites": [["Pt", "2a", 0, 0, 0], ["Cr", "4f", 0, 0.5, 0.1859], ["O", "4g", 0.2011, 0.3438, 0], ["O", "8h", 0.2366, 0.8254, 0.1724]], "relaxed_in": "r²SCAN+U (U = 1 eV on Cr)", "starting_structure": "a calculated one from the Alexandria database"}, "values": {"filled_shells": {"Pt 5d": {"electrons_per_atom": 7.5, "centre_eV": -4.4, "lower_mark_eV": -7.3, "upper_mark_eV": -1.0}, "Cr 3d": {"electrons_per_atom": 3.9, "centre_eV": -3.3, "lower_mark_eV": -6.5, "upper_mark_eV": -0.9}, "O 2p": {"electrons_per_atom": 4.8, "centre_eV": -4.0, "lower_mark_eV": -6.9, "upper_mark_eV": -1.2}}, "states_at_the_fermi_level_per_eV_per_atom": 0.15, "mean_states_per_eV_per_atom_in_ranges_from_the_fermi_level": {"−1.5 to 0 eV": 0.58, "−0.3 to 0 eV": 0.23, "0 to 0.3 eV": 0.24, "0 to 1.5 eV": 0.15}, "shares_at_the_fermi_level_percent": {"O 2p": 53, "Cr 3d": 29, "Pt 5d": 15, "the rest": 3}, "states_at_the_fermi_level_per_eV_per_atom_of_its_element": {"Pt 5d": 0.2, "Cr 3d": 0.19, "O 2p": 0.12}}, "ground_state": {"method": "r²SCAN+U", "program": "our DFT code", "energy_above_hull_meV_per_atom": 63, "magnetic_order": "ferromagnetic"}, "notes_on_the_results": {"notes": ["Within 1.5 eV of the Fermi level the density of states, per eV and atom and averaged over about 0.1 eV, is highest (1.06) at −1.30 eV. It stays above half of that from −1.83 to −0.58 eV, which reaches beyond those 1.5 eV. Within 1.5 eV of the Fermi level it is lowest (0.000) at +1.45 eV.", "The remaining notes are on the crystal's structure and ground state.", "The gap depends on the magnetic order: on the k-points of the final runs in r²SCAN+U, an order with opposed spins at +18.1 meV per Cr has a gap of about 0.6 eV, where the given order has none.", "The electrons with a U may settle in several states, and this is the lowest that a search found in this cell.", "The crystal comes out as a metal with its U, which suits insulators: a U favours moments, and an order of charges or orbitals that would open a gap can be missed."]}, "run_times": {"this_property": ["Our DFT code, r²SCAN+U single point with density of states (18 atoms, 280 k-points, 1,560-point k-mesh for the density of states, spin-polarised): 85 s on 16 vCPUs (AMD EPYC)."]}}